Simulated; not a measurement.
{"material": "amorphous Hf₆₇Y₂₂Lu₁₁ oxide", "family": "amorphous high-κ oxides", "design": {"base": "Hf", "second": "Y", "second_percent": 22, "third": "Lu", "third_percent": 11, "fourth": null, "fourth_percent": 0, "nitrogen": 0}, "nominal_atomic_percent": {"Hf": 23.63, "Lu": 3.88, "O": 64.73, "Y": 7.76}, "method": "One cell of this glass, which learned potentials quenched from the melt and DFT then relaxed. One cell's values scatter about the glass's. Springs kept the hot anions from pairing. So fast a quench leaves more disorder than a real glass has, and the composition may really crystallise or unmix. VASP then calculated the cells in r²SCAN+rVV10 at one k-point, without spin. A cell counts as relaxed if no force is over 0.15 eV/Å. A learned potential proposes how the ions follow a strain or a field, and directions in which it slides are pinned. That can leave one cell's modulus a fifth too high. The moduli are Voigt's averages, an upper bound. Neighbours are counted within 1.32 times the cation's usual distance to its three nearest anions, and their means are over the cations. The mean bond length averages each kind of bond's median. The formation energy is from the elements' crystals and molecules, whose runs had their own cutoff and k-meshes, with no correction. The electrons' responses are plain r²SCAN's. The spectrum is of independent electrons on a finer mesh, with the empty bands raised by HSE06's shift. Tauc's line is fitted where α is 30,000 to 200,000 per cm, and no gap is given where it ends well below the cells' lowest transitions. The index is at 633 nm, from ε∞ in a finite field, with that spectrum's dispersion.", "check_against_measurements": {"summary": "Against measurements on dense films and bulk glasses of oxides and oxynitrides, this method's mean error, and its root-mean-square error in a change, were: density 1% low and 5% (45 cases); Young's modulus 18% low and 21% (29 cases); index 1% high and 3% (34 cases); dielectric constant κ 3% low and 37% (76 cases); Tauc gap 13% low and 23% (31 cases, and 1 with no value). Over amorphous materials of all sorts, they were 1% high and 2% for 50 bond lengths, and 1% high and 13% for 53 coordination numbers. No formation energy or thermal conductivity was compared.", "properties": {"density": {"bar": "met", "least_change_taken_as_resolved": "12%"}, "Young's modulus": {"bar": "missed, with an error in a change of 21% (23% among films), against a bar of 11% and 64% for predicting no change", "least_change_taken_as_resolved": "26%"}, "refractive index": {"bar": "missed, with an error in a change of 4.1% among films, against a bar of 3.5% and 19% for predicting no change", "least_change_taken_as_resolved": "7%"}, "dielectric constant κ": {"bar": "missed, with an error in a change of 37% (45% among films), against a bar of 15% and 90% for predicting no change", "least_change_taken_as_resolved": "57%"}, "Tauc gap": {"bar": "missed, with an error in a change of 23%, against a bar of 9% and 39% for predicting no change", "least_change_taken_as_resolved": "26%"}, "mean bond length": {"bar": "missed, with an error in a change of 2.7% among films, against a bar of 2% and 22% for predicting no change", "least_change_taken_as_resolved": "4%"}, "mean coordination number": {"bar": "missed, with an error in a change of 13% (15% among films), against a bar of 10% and 69% for predicting no change", "least_change_taken_as_resolved": "17%"}}}, "atoms_in_the_cell": {"Hf": 24, "Lu": 4, "O": 66, "Y": 8}, "density_g_per_cm3": 8.592, "youngs_modulus_gpa": 148.659, "mean_coordination": 6.5, "mean_bond_length_angstrom": 2.179, "formation_energy_ev_per_atom": -3.773, "static_dielectric_constant": 19.254, "refractive_index": 2.063, "tauc_gap_ev": 5.387, "bulk_modulus_gpa": 131.101, "shear_modulus_gpa": 56.696, "electronic_dielectric_constant": 4.134, "hse06_gap_between_levels_at_gamma_ev": 4.876, "failures": [], "structure_from_the_learned_potential": {"cubic_cell_side_angstrom": 10.962, "positions_angstrom": {"Hf": [[1.887, 5.373, 10.553], [0.199, 10.93, 8.401], [2.753, 10.42, 10.58], [9.286, 3.054, 6.991], [0.995, 4.295, 5.523], [3.023, 1.362, 6.715], [5.58, 10.298, 8.973], [3.166, 5.153, 2.535], [2.305, 8.429, 7.859], [3.812, 6.814, 5.444], [5.428, 3.98, 4.705], [6.341, 6.353, 2.327], [0.292, 6.371, 2.939], [10.841, 2.597, 9.824], [3.326, 2.488, 10.374], [6.672, 6.817, 7.15], [8.272, 9.964, 6.428], [8.979, 8.603, 2.591], [10.528, 2.92, 2.803], [7.992, 8.292, 10.287], [8.699, 5.3, 4.539], [7.73, 0.736, 3.845], [4.623, 9.838, 5.22], [6.387, 1.47, 6.534]], "Lu": [[0.222, 8.2, 10.836], [4.477, 7.142, 9.836], [10.645, 8.367, 5.514], [5.821, 10.006, 1.589]], "O": [[6.659, 2.348, 4.656], [10.193, 10.035, 6.915], [8.18, 6.281, 9.819], [5.559, 8.041, 5.93], [2.279, 7.289, 9.853], [7.989, 7.03, 3.592], [10.682, 1.886, 7.771], [3.206, 1.014, 1.02], [3.418, 2.523, 8.314], [4.42, 0.625, 9.876], [8.431, 7.933, 6.728], [4.791, 5.883, 3.757], [1.635, 9.457, 1.024], [7.288, 2.854, 7.66], [8.193, 5.308, 6.529], [6.983, 5.097, 0.992], [4.408, 6.453, 1.36], [10.606, 3.268, 0.781], [7.015, 4.609, 3.556], [6.399, 8.241, 8.869], [4.656, 9.186, 3.308], [4.235, 3.441, 3.16], [9.86, 3.499, 4.926], [0.635, 7.514, 7.214], [9.397, 9.336, 0.682], [5.889, 5.627, 8.605], [6.54, 10.619, 5.22], [1.805, 2.527, 5.635], [4.263, 9.098, 0.447], [2.802, 5.087, 5.861], [3.859, 9.222, 8.938], [10.927, 8.336, 3.379], [10.832, 4.511, 7.118], [9.714, 4.911, 2.727], [9.327, 3.819, 9.099], [7.062, 7.964, 1.283], [10.012, 0.7, 9.968], [0.804, 1.506, 3.003], [10.565, 6.203, 4.909], [2.73, 3.925, 0.982], [8.899, 1.782, 2.621], [6.942, 10.229, 10.594], [8.488, 1.185, 5.914], [5.23, 3.11, 10.663], [1.923, 10.737, 7.274], [7.191, 10.908, 7.862], [1.22, 9.493, 9.378], [5.454, 5.466, 6.101], [2.41, 6.801, 3.774], [9.952, 7.019, 1.447], [7.825, 10.252, 2.399], [1.519, 3.653, 9.605], [3.55, 0.511, 4.798], [4.753, 2.785, 6.222], [2.981, 8.679, 5.805], [1.26, 4.406, 3.397], [3.638, 6.878, 7.572], [6.107, 1.0, 2.452], [9.658, 8.388, 9.264], [7.852, 2.611, 0.189], [10.935, 5.974, 10.139], [3.668, 5.118, 9.75], [1.687, 6.378, 1.425], [8.989, 9.678, 4.523], [1.599, 1.1, 9.865], [4.791, 0.152, 7.079]], "Y": [[8.584, 0.57, 0.571], [7.027, 3.983, 9.568], [9.912, 6.292, 8.204], [4.053, 4.564, 7.715], [3.025, 8.27, 2.084], [9.26, 5.112, 0.486], [6.262, 2.976, 1.577], [2.859, 1.619, 3.041]]}}, "structure_relaxed_by_dft": {"cubic_cell_side_angstrom": 10.927, "positions_angstrom": {"Hf": [[1.852, 5.313, 10.489], [0.014, 10.69, 8.532], [2.755, 10.406, 10.532], [9.191, 3.001, 7.003], [0.91, 4.266, 5.535], [2.906, 1.272, 6.741], [5.564, 10.253, 8.931], [3.144, 5.076, 2.503], [2.345, 8.279, 7.941], [3.777, 6.745, 5.397], [5.4, 3.945, 4.677], [6.362, 6.328, 2.277], [0.333, 6.375, 3.032], [10.797, 2.557, 9.748], [3.358, 2.493, 10.357], [6.565, 6.769, 7.188], [8.246, 9.84, 6.339], [9.029, 8.599, 2.692], [10.485, 2.945, 2.766], [8.001, 8.4, 10.227], [8.699, 5.284, 4.525], [7.741, 0.713, 3.859], [4.59, 9.776, 5.187], [6.325, 1.44, 6.481]], "Lu": [[0.232, 8.18, 10.862], [4.57, 7.001, 9.923], [0.594, 9.245, 5.473], [5.801, 9.972, 1.561]], "O": [[6.629, 2.343, 4.613], [10.108, 10.118, 6.813], [8.314, 6.486, 9.703], [5.467, 8.003, 5.909], [2.36, 7.208, 9.812], [7.966, 7.039, 3.576], [10.494, 1.755, 7.81], [3.09, 1.031, 1.006], [3.478, 2.444, 8.296], [4.458, 0.623, 9.916], [8.229, 7.916, 6.894], [4.775, 5.849, 3.726], [1.654, 9.42, 1.044], [7.169, 2.834, 7.632], [8.13, 5.331, 6.497], [7.055, 5.106, 0.912], [4.426, 6.362, 1.299], [10.591, 3.3, 0.748], [6.994, 4.601, 3.502], [6.292, 8.213, 8.915], [4.621, 9.127, 3.273], [4.208, 3.399, 3.136], [9.799, 3.451, 4.918], [0.607, 7.744, 7.035], [9.377, 9.277, 0.748], [5.889, 5.562, 8.66], [6.487, 10.555, 5.166], [1.72, 2.476, 5.706], [4.266, 9.022, 0.386], [2.727, 5.067, 5.861], [3.812, 9.276, 8.853], [0.047, 8.354, 3.506], [10.741, 4.486, 7.159], [9.686, 4.912, 2.695], [9.233, 3.76, 9.119], [6.994, 7.931, 1.187], [10.037, 0.679, 10.1], [0.716, 1.44, 3.035], [10.577, 6.027, 4.921], [2.658, 3.878, 0.968], [8.795, 1.865, 2.607], [6.942, 10.249, 10.542], [8.397, 1.209, 5.9], [5.221, 3.086, 10.794], [1.702, 10.563, 7.101], [7.145, 10.815, 7.77], [1.288, 9.401, 9.386], [5.409, 5.403, 6.09], [2.413, 6.745, 3.728], [9.995, 7.035, 1.527], [7.786, 10.181, 2.407], [1.516, 3.603, 9.522], [3.34, 0.389, 4.795], [4.638, 2.701, 6.107], [2.878, 8.614, 5.732], [1.27, 4.332, 3.392], [3.687, 6.802, 7.549], [6.069, 0.972, 2.46], [9.69, 8.835, 9.183], [7.822, 2.523, 0.184], [0.0, 6.07, 9.977], [3.656, 4.973, 9.728], [1.664, 6.317, 1.402], [9.032, 9.852, 4.45], [1.602, 1.021, 9.683], [4.717, 0.113, 7.022]], "Y": [[8.566, 0.56, 0.654], [6.962, 3.852, 9.596], [9.882, 6.474, 7.933], [4.022, 4.481, 7.666], [3.054, 8.179, 2.013], [9.3, 5.186, 0.398], [6.384, 2.957, 1.701], [2.788, 1.61, 3.046]]}}, "run_times": ["melt and quench on the learned potential PET-MAD-S 1.6 (with VASP's single points, to correct its pressure), 6 runs (102 atoms): 6,672 to 14,063 s each on 4 vCPUs (AMD EPYC).", "r²SCAN+rVV10 relaxation in VASP, 6 runs (102 atoms): 569 to 4,562 s each on 16 vCPUs (AMD EPYC, Intel Xeon).", "r²SCAN response to a field in VASP, 4 runs (102 atoms): 1,352 to 2,580 s each on 16 vCPUs (AMD EPYC, Intel Xeon).", "r²SCAN+rVV10 force constants in VASP, 4 runs (102 atoms): 826 to 1,081 s each on 16 vCPUs (AMD EPYC, Intel Xeon).", "r²SCAN+rVV10 elastic constants in VASP, 6 runs (102 atoms): 1,476 to 2,511 s each on 16 vCPUs (AMD EPYC, Intel Xeon).", "HSE06 levels in VASP, 4 runs (102 atoms): 399 to 500 s each on 16 vCPUs (AMD EPYC).", "r²SCAN optical spectrum in VASP, 4 runs (102 atoms): 662 to 1,183 s each on 16 vCPUs (AMD EPYC, Intel Xeon)."]}